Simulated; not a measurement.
{"step": "MoF6* → MoF5* + F*", "face": "tetragonal MoSi₂(112)", "about": "Part of a network of reactions for the thermal atomic layer deposition of MoSi2 on itself. The slab was cut from the crystal at rev-vdW-DF2's lattice (a = 3.215, c = 7.867 Å), and is 8.3 Å thick, with its lowest 57% of atoms held and Si outermost. In rev-vdW-DF2 it had the lowest surface energy of 19 endings of 9 low-index faces that aren't polar, each in its smallest cell, at chemical potentials midway between those of the film's equilibria with its two neighbouring solids. In rev-vdW-DF2's tests of this slab with Cl, CO and an adatom, a finer k-mesh than the energies' moved an energy of adsorption by up to 0.02 eV (1.8%), a wider cell (where the site was the same) by 0.03 eV (2.3%), and more held layers by 0.09 eV (7.4%), where the percentages are of those energies' mean size. Its outer atoms shift off their symmetric places, in patterns that lie within 0.02 eV a cell of one another. The film is taken to be this form of the crystal, though it may grow in another, or be amorphous.", "method": "Plane-wave PAW DFT in our DFT code. rev-vdW-DF2 made the structures and vibrations, from starts that learned potentials proposed, and r²SCAN+rVV10, optB88-vdW and RPBE are single points on those structures. optB88-vdW is close kin to rev-vdW-DF2, so their agreement shows little, and RPBE has no dispersion, so it binds large fragments too weakly. A star marks what is adsorbed. Each fragment is alone in its cell on a clean face, where a film that grows is crowded and rough. Energies are electronic, with no zero-point energy unless they say so. The slab is Mo24Si60, with its lowest 48 atoms held, in a cell of 1.24 nm² by 27.5 Å, with a dipole correction. Its k-mesh is 2×2 shifted for structures and 3×3 for energies, which are extrapolated from a Gaussian smearing of 0.2 eV. Each energy had a search for lower electronic states. rev-vdW-DF2's also tested for a magnet, and the other methods have spin only where it found one. Wavenumbers are with the slab held still, so by the reduced mass the stretch of a bond to one of its atoms is too low, by up to about half where that atom is much the lighter. Reactants and products are each at their lowest found, and apart, from runs that aren't among those timed here. For a metal complex that any cycle doses, a whole silane, H2, O2, O3 and N2O, that is only among the forms in which it lands from the gas. Free molecules and solids were relaxed in rev-vdW-DF2 too, in cells and meshes of their own, and each method has one cutoff for them and the slab. Atoms count as bonded within 1.22 times the sum of their covalent radii plus 0.1 Å, and hollows of different stacking aren't told apart.", "search": "The learned potential PET-MAD began 18 scans and 40 guesses with the bonds half made, and refined the lowest, which it also tried at 24 other places. Another learned potential climbed from 32 copies of the lowest tops. DFT tried 3 of the lowest paths, and a lower one may exist. Moves between sites and conformers are taken to be faster than the step. One calculator jumped between all these structures, which is the likely cause of any warning on its trajectory's energy.", "known_errors": ["Against 15 barriers of small molecules on Ru, Rh, Ir and NiAl, derived from measurements (three are those of functionals that match molecular beams, one of them RPBE), the mean absolute error was 0.41 eV (46% of the mean size) in rev-vdW-DF2, 0.50 (55%) in r²SCAN+rVV10, 0.35 (39%) in optB88-vdW and 0.16 (18%) in RPBE. On average rev-vdW-DF2 put the 7 from the gas 0.56 eV (77%) too low, the 5 splittings on the surface 0.29 eV (31%) too low and the 3 recombinations 0.28 eV (22%) too high. In rev-vdW-DF2, 29 differences between them of over 0.2 eV (0.87 on average) were 58% off, and 86% had the right sign. So rev-vdW-DF2 missed our pass mark (0.2 eV and 25%, with differences under 50% off and 85% right in sign). RPBE met it. Trends between faces are barely tested. No measured case had a halogen, a precursor or a large ligand, or was on Mo or a silicide.", "In all 26 whole reactions that were checked against tabulated enthalpies (of metal halides, carbonyls and RuO₄), all four methods put the way from the gaseous precursor to the film too far uphill, by a mean 1.6 to 1.9 eV a molecule (47% to 57% of the mean size). Their spread doesn't show this error, and how it's shared among the steps is unknown.", "A random 162 steps were searched again on PET-MAD alone, about three times as hard and from another seed. In rev-vdW-DF2 its top was over 0.1 eV lower (about 14% of a typical barrier) in 24, and that much higher in 11. Only 10 of the lower ones were converged saddles that lead to the products, and those were at most 0.5 eV lower.", "As a test of the program alone, VASP made r²SCAN+rVV10 single points on the same structures for 1099 steps of smaller fragments without spin. Its barriers differed from our DFT code's by a mean 0.004 eV (0.6% of their mean size), and by at most 0.03."], "outcome": "The top is a saddle that was converged on DFT's forces, with a negative curvature along its mode. DFT relaxations from its two sides gave the structures before and after it. Those could stop at 0.05 eV/Å, so either may be a shelf and no true minimum. The saddle's mode hardly changes the reacting Mo–F distance, so it's mainly another motion, such as a turn, a slide or an approach to the slab.", "top_above_the_reactants_eV": {"r²SCAN+rVV10": 0.43, "optB88-vdW": 0.35, "RPBE": 0.4}, "top_above_the_free_molecule_eV": {"r²SCAN+rVV10": -2.73, "optB88-vdW": -2.34, "RPBE": -1.52, "signs": "agree"}, "reaction_energy_eV": {"rev-vdW-DF2": -1.19, "r²SCAN+rVV10": -1.44, "optB88-vdW": -1.14, "RPBE": -0.88, "range": "0.56 eV, 48% of their mean size (0.30 eV without RPBE)", "signs": "agree"}, "rates": {"about": "By transition-state theory, at kT/h over the highest in free energy of the top and the two sides, with no tunnelling, diffusion or count of equivalent paths. Where two fragments meet, a constant is per site, and is to be multiplied by both coverages. The adsorbate's atoms vibrate harmonically on a rigid slab, with imaginary modes and those under 50 cm⁻¹ raised to that, which understates the entropy of what is loosely bound.", "°C": [200, 300, 400], "forward": {"rev-vdW-DF2_zero_point_change_to_the_top_eV": -0.01, "rev-vdW-DF2_prefactor_over_the_top_at_300_°C_per_s": "4.4e+12", "log10_rate_constant_per_s": {"rev-vdW-DF2": [9.2, 9.8, 10.2], "r²SCAN+rVV10": [8.1, 8.9, 9.5], "optB88-vdW": [9.0, 9.6, 10.1], "RPBE": [8.5, 9.2, 9.7], "range": [1.1, 0.9, 0.7], "range_without_RPBE": [1.1, 0.9, 0.7]}}, "backward": {"rev-vdW-DF2_zero_point_change_to_the_top_eV": -0.01, "rev-vdW-DF2_prefactor_over_the_top_at_300_°C_per_s": "4.3e+13", "log10_rate_constant_per_s": {"rev-vdW-DF2": [-2.5, 0.4, 2.4], "r²SCAN+rVV10": [-6.2, -2.7, -0.2], "optB88-vdW": [-2.1, 0.6, 2.6], "RPBE": [0.2, 2.5, 4.2], "range": [6.4, 5.2, 4.4], "range_without_RPBE": [4.1, 3.3, 2.8]}}, "from_the_gas": {"about": "Of an ideal gas that is trapped at every collision, and then either leaves or takes this step, on 15 sites a nm².", "collisions_per_site_and_s_at_10_Pa": [5600.0, 5100.0, 4700.0], "log10_chance_per_collision": {"rev-vdW-DF2": [0.0, 0.0, 0.0], "r²SCAN+rVV10": [0.0, 0.0, 0.0], "optB88-vdW": [0.0, 0.0, 0.0], "RPBE": [0.0, 0.0, 0.0], "range": [0.0, 0.0, 0.0], "range_without_RPBE": [0.0, 0.0, 0.0]}}}, "in_rev-vdW-DF2": {"apart": {"MoF6*": "F to 1 Si (×2)", "MoF5*": "Mo to 1 Mo and 2 Si; F to 1 Si (×3)", "F*": "F to 1 Si"}, "along_the_path": {"before": {"parting_Mo1–F5_Å": 2.35, "bonded": "F to 1 Si (×2)"}, "top": {"eV_against_the_top_on_the_structures_mesh": 0.0, "parting_Mo1–F5_Å": 3.31, "bonded": "Mo to 1 Si; F to 1 Si (×2)"}, "after": {"eV_against_the_top_on_the_structures_mesh": -0.36, "parting_Mo1–F5_Å": 3.73, "bonded": "Mo to 2 Si; F to 1 Si (×2)"}}, "at_the_top": {"bonds_to_the_slab_Å": {"Mo1–Si(s)": [3.1], "F3–Si(s)": [1.72], "F5–Si(s)": [1.62]}, "own_bonds_Å": {"Mo1–F2": 1.85, "Mo1–F3": 2.23, "Mo1–F4": 1.86, "Mo1–F6": 1.87, "Mo1–F7": 1.87}, "bader_charge_e": -1.64, "bader_charges_e": {"Mo1": 2.41, "F2": -0.56, "F3": -0.85, "F4": -0.55, "F5": -0.86, "F6": -0.61, "F7": -0.62}, "work_function_eV": {"clean": 4.58, "with_it": 5.54}, "moment_of_the_cell_μB": 1.57, "largest_move_of_a_slab_atom_Å": 0.52, "wavenumbers_cm-1": "39i 28 42 56 76 96 103 112 141 154 170 180 202 222 283 457 574 614 627 645 673", "structure_Å": "Mo1 0.00 0.00 2.64; F2 -1.53 0.65 3.45; F3 1.83 -0.92 1.76; F4 0.85 -0.40 4.25; F5 -1.58 2.76 1.72; F6 0.93 1.54 2.14; F7 -0.73 -1.67 2.23; Si(s) -0.62 -0.04 -0.40; Si(s) 1.98 -0.93 0.04; Si(s) -1.55 2.67 0.10"}}, "notes": ["MoF6* is taken as it lands from the gas, with no full bond from its Mo to the slab. A form with one may be much lower, and may be the one in which it lands on another face."], "run_times": ["a search for a fragment's poses with the learned potential PET-MAD (91 atoms): 348 s on 16 vCPUs (AMD EPYC).", "a search for a step's saddles with the learned potential PET-MAD (91 atoms): 1,068 s on 16 vCPUs (AMD EPYC).", "rev-vdW-DF2 search for a saddle and its ends in our DFT code, with the learned potential PET-MAD choosing the steps, 2 runs (91 atoms): 193 to 1,608 s each on 16 vCPUs (AMD EPYC).", "rev-vdW-DF2 relaxation of a slab in our DFT code (84 atoms): 23 s on 16 vCPUs (AMD EPYC).", "rev-vdW-DF2 single point on a slab in our DFT code, with a search for lower electronic states, 3 runs (84 to 91 atoms): 18 to 235 s each on 16 vCPUs (AMD EPYC).", "r²SCAN+rVV10 single point on a slab in our DFT code, with a search for lower electronic states, 2 runs (84 to 91 atoms): 123 to 378 s each on 16 vCPUs (AMD EPYC).", "optB88-vdW single point on a slab in our DFT code, with a search for lower electronic states, 2 runs (84 to 91 atoms): 34 to 260 s each on 16 vCPUs (AMD EPYC).", "RPBE single point on a slab in our DFT code, with a search for lower electronic states, 2 runs (84 to 91 atoms): 23 to 195 s each on 16 vCPUs (AMD EPYC).", "searches for saddles and their ends with a learned potential, and not DFT (91 atoms): 17 s on one shared H100.", "rev-vdW-DF2 force constants of an adsorbate by finite differences in our DFT code, 2 runs (91 atoms): 293 to 365 s each on 16 vCPUs (AMD EPYC)."]}